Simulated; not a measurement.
{"formula": "Pd3Ag", "space_group": "I4/mmm", "property": "relaxed structure and formation energy", "method": {"name": "r²SCAN", "program": "dft", "known_error": "On alloys and other crystals with few anions or none in our tests, it missed measured formation enthalpies by 0.05 eV per atom and volumes by 1.5% on average. Its competing phases and elements may have used any of our builds. Put on one zero, their energies agreed within 0.13 meV per atom in nine of ten, but about one magnetic run in fifty ended in another state."}, "notes": ["A learned potential took the relaxation's first steps, and DFT finished it. No distortion of lower symmetry was looked for, except any that an order of spins or orbitals brings, so the crystal may be unstable against one.", "The hull is built from a list of measured and predicted phases of these elements, in the same method. Most of those were relaxed by a learned potential and then loosely by DFT, which in a few left the potential's cell as it was.", "In our tests the cohesive energies of 22 transition metals missed by 0.4 eV per atom on average, and a compound carries its elements' errors in proportion.", "The states at the Fermi level are averaged over about 0.1 eV.", "A label such as Pd1 counts that element's sites, in the structure's order.", "The formation energy is relative to fcc Pd (ferromagnetic in r²SCAN, unlike the real metal; the moments lower that metal by about 10 meV per Pd atom) and fcc Ag."], "caution": "Some of these results are doubtful; see the notes after them.", "values": {"formation_energy_eV_per_atom": -0.024, "energy_above_hull_meV_per_atom": 15, "cohesive_energy_eV_per_atom": 3.82, "band_gap_eV": 0.0, "states_at_fermi_level_per_eV_per_atom": 1.04, "unenhanced_sommerfeld_coefficient_mJ_per_K2_per_mol_of_atoms": 2.46, "density_g_per_cm3": 11.46, "volume_Å3_per_atom": 15.47, "magnetic_order": "ferromagnetic", "kind_of_order_is_decided_in_this_method": false, "net_moment_μB_per_formula_unit": 0.66, "dimensions_of_bonding": 3, "is_polar": false, "nearest_neighbours_Å": {"Pd–Ag": 2.78, "Pd–Pd": 2.78}, "neighbours": {"Pd1": "4 Ag at 2.78 Å and 8 Pd at 2.80 Å [cuboctahedron]", "Pd2": "8 Pd (4 at 2.78 and 4 at 2.80 Å) and 4 Ag at 2.80 Å [cuboctahedron]", "Ag": "12 Pd (4 at 2.78 and 8 at 2.80 Å) [cuboctahedron]"}, "shortest_distances_of_other_pairs_Å": {"Ag–Ag": 3.94}, "lowest_mixture_of_other_formulas": [{"formula": "PdAg", "space_group": "R-3m", "share_of_atoms": 0.5, "formation_energy_eV_per_atom": -0.076, "structure_is_from": "the Materials Project"}, {"formula": "Pd", "share_of_atoms": 0.5}], "energy_above_that_mixture_meV_per_atom": 15}, "structure": {"cell": {"a": 3.937, "c": 7.985}, "sites": [["Pd", "2a", 0, 0, 0], ["Pd", "4d", 0, 0.5, 0.25], ["Ag", "2b", 0, 0, 0.5]], "relaxed_in": "r²SCAN", "before_relaxation": {"source": "a calculated one from the Alexandria database", "space_group": "I4/mmm", "cell": {"a": 3.971, "c": 8.095}, "sites": [["Pd", "2a", 0, 0, 0], ["Pd", "4d", 0, 0.5, 0.25], ["Ag", "2b", 0, 0, 0.5]]}}, "notes_on_the_results": {"notes": ["Another structure of this formula, one built by analogy with a form of Pd₃Au, in space group Pm-3m, lies 5 meV per atom below the crystal, which counts as a tie, and has nearly the same volume.", "The relaxed crystal is itself among the listed phases, one built by analogy with a form of Pd₃Cu.", "The magnetic order is undecided, since the lowest states are too close to rank with confidence. DFT often gives a metal weak moments that the real one lacks, so this one's may not be real."]}, "run_times": {"relaxation_and_ground_state": ["The learned potential PET-MAD, first guess at the structure, which DFT may not use (4 atoms): 11 s on 4 vCPUs (AMD EPYC).", "r²SCAN single point, 8 runs: from 8 s (4 atoms, 600 k-points, spin-polarised, light settings) to 55 s (8 atoms, 300 k-points, spin-polarised, light settings) on 4 vCPUs (Intel Xeon), summing to 3.3 min.", "r²SCAN relaxation, 2 runs (4 atoms, 600 k-points, spin-polarised, 5 steps): 17 s each on 4 vCPUs (Intel Xeon).", "r²SCAN relaxation, 2 runs (4 atoms, 3,456 k-points): 10 s (7 steps) and 13 s (spin-polarised, 5 steps) on 16 vCPUs.", "r²SCAN single point with band energies (4 atoms, 3,456 k-points, bands at 301 k-points, spin-polarised): 20 s on 16 vCPUs (Intel Xeon).", "Together these used 28 vCPU-minutes."]}}